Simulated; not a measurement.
{"material": "bilayer PdSe₂", "family": "van der Waals bilayers", "design": {"layer": "PdSe2"}, "joint": "bilayer PdSe₂", "method": "Two layers in vacuum, at 0 K, with their atoms and lattice relaxed in r²SCAN+rVV10 (PAW, 500 eV, and 700 eV for the lattice). They are also pressed up to 1.2 Å closer and relaxed again, and the lower minimum is kept. Stiffnesses are those between the layers' centres of mass, with each plane of atoms free to move as a whole, and that for shear is the mean of two directions. The parted layers keep the joint's lattice. Where a crystal has two unlike gaps that alternate, only one is calculated. Band gaps are found on a k-mesh, where any spin–orbit shift is r²SCAN's, and any shift to HSE06 is interpolated from a mesh that may be coarser. Energies and forces have no spin–orbit coupling or dipole correction. No other stacking, magnetic order or charge-density wave is sought.", "check_against_measurements": {"summary": "Against the shear modes of few-layer graphene, hBN and 18 stacks of chalcogenides, measured by Raman scattering or pump and probe, the mean shear stiffness was 38% off in a change between two of them, and it met the check's bar only without Bi₂Te₃ (Zhao et al., 2014), which had been set aside beforehand. It was too low in every case, and by 26 to 62% in the tellurides, among them MnBi₂Te₄ (Bartram et al., 2022), the only magnet or ternary, and one crystal's softer direction was threefold off (Froehlicher et al., 2017). Against breathing modes the normal stiffness was too low in 17 of 20 crystals, and most of its error is from Bi₂Te₃ and MnBi₂Te₄, whose measurements others contradict. The gap was 0.15 Å wider on average than 26 bulk crystals' (Crystallography Open Database), or 0.08 Å without the four whose outermost atoms are pnictogens. The work of separation missed its bar, and at 0.19 J/m² off in a change did no better than predicting none.", "properties": {"shear stiffness": {"bar": "met", "least_change_taken_as_resolved": "40%"}, "normal stiffness": {"bar": "missed, with an error in a change of 76% on all 20 crystals, against a bar of 28%, and 104% for predicting no change", "least_change_taken_as_resolved": "80%"}, "gap between the layers": {"bar": "missed, with an error in a change of 0.33 Å, against a bar of 0.15, and 0.64 for predicting no change", "least_change_taken_as_resolved": "0.35 Å"}}, "failed": {"work of separation": "an error in a change of 0.19 J/m², against a bar of 0.10 and 0.19 for predicting no change"}}, "start": "The layers began as they lie in a measured crystal (the Crystallography Open Database's entry 1539273; Naturwissenschaften 44, 229, 1957). Their gap began at 2.45 Å. Once relaxed, they were pressed 0.6 Å closer and relaxed again, which led to the same energy, within 0.002 J/m².", "spins": "The calculation has no spin polarisation.", "k_mesh": [10, 9], "values": {"normal_stiffness_GPa_per_nm": 76.1, "breathing_mode_per_cm": 40.3, "breathing_mode_share_of_rigid_motion": 0.99, "shear_stiffness_GPa_per_nm": 26.6, "shear_modes_per_cm": [19.8, 27.5], "gap_between_outermost_nuclei_angstrom": 2.421, "nearest_atoms": "Se–Pd", "nearest_distance_angstrom": 3.23, "work_of_separation_J_per_m2": 0.414, "rigid_pull_angstrom_and_J_per_m2": [[-0.359, 0.0865], [-0.179, 0.0175], [0.001, 0.0], [0.181, 0.0121], [0.361, 0.0404], [0.541, 0.0767], [0.721, 0.1158], [0.901, 0.1544], [1.081, 0.1906]], "one_layer_as_it_lies_in_the_joint": {"method": "HSE06 plus r²SCAN's spin–orbit shift", "band_gap_eV": 2.16}, "bilayer": {"method": "HSE06 plus r²SCAN's spin–orbit shift", "band_gap_eV": 1.62}}, "structure_before_relaxing": {"lattice_angstrom": [[5.72, 0.0, 0.0], [0.0, 5.8, 0.0], [0.0, 0.0, 19.44]], "symbols": ["Pd", "Se", "Se", "Se", "Se", "Pd", "Pd", "Se", "Se", "Se", "Se", "Pd"], "positions_angstrom": [[0.0, 0.0, 7.802], [2.231, 5.104, 8.493], [5.091, 3.596, 7.112], [0.629, 2.204, 8.493], [3.489, 0.696, 7.112], [2.86, 2.9, 7.802], [2.86, 0.0, 11.638], [3.489, 2.204, 10.947], [5.091, 5.104, 10.947], [0.629, 0.696, 12.328], [2.231, 3.596, 12.328], [0.0, 2.9, 11.638]], "layer": [0, 0, 0, 0, 0, 0, 1, 1, 1, 1, 1, 1]}, "structure": {"lattice_angstrom": [[5.7163, 0.0, 0.0], [0.0, 5.8733, 0.0], [0.0, 0.0, 19.44]], "symbols": ["Pd", "Se", "Se", "Se", "Se", "Pd", "Pd", "Se", "Se", "Se", "Se", "Pd"], "positions_angstrom": [[-0.021, -0.009, 7.832], [2.232, 5.18, 8.509], [5.084, 3.639, 7.037], [0.626, 2.243, 8.509], [3.491, 0.702, 7.037], [2.879, 2.928, 7.832], [2.837, -0.009, 11.607], [3.484, 2.243, 10.93], [5.09, 5.18, 10.93], [0.632, 0.702, 12.402], [2.226, 3.639, 12.402], [0.021, 2.928, 11.607]], "layer": [0, 0, 0, 0, 0, 0, 1, 1, 1, 1, 1, 1]}, "run_times": ["r²SCAN+rVV10 relaxation of the lattice in the DFT code, 2 runs (12 atoms): 351 to 423 s each on 16 vCPUs (AMD EPYC, Intel Xeon).", "r²SCAN+rVV10 relaxation (12 atoms): 31 s on 16 vCPUs (Intel Xeon).", "r²SCAN+rVV10 relaxation, 2 runs (6 atoms): 322 to 324 s each on 4 vCPUs (AMD EPYC).", "r²SCAN+rVV10 single points, 6 runs (12 atoms): 76 to 411 s each on 16 vCPUs (AMD EPYC, Intel Xeon).", "r²SCAN+rVV10 band edges, 4 runs (6 to 12 atoms): 6 to 74 s each on 16 vCPUs (AMD EPYC, Intel Xeon).", "r²SCAN spin–orbit band edges, 2 runs (6 to 12 atoms): 52 to 158 s each on 16 vCPUs (AMD EPYC).", "HSE06 band edges, 2 runs (6 to 12 atoms): 53 to 57 s each on 16 vCPUs (AMD EPYC)."]}